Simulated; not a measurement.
{"formula": "Ba2TiO4", "space_group": "I4/mmm", "property": "Seebeck coefficient against doping and temperature", "of": {"carriers": "electrons"}, "method": {"name": "Boltzmann equation at a constant relaxation time, on r²SCAN's bands with spin–orbit coupling", "program": "The DFT code and BoltzTraP2 26.3.1", "known_error": "In our only tests with gaps over 1 eV in r²SCAN, on three oxides and TiCoSb, whose gaps reach 2.2 eV, it fell short of all 14 measured coefficients, typically by a third."}, "notes": ["BoltzTraP2 interpolated the bands from 221 k-points that symmetry leaves distinct, and misses further points near the edges by about 1 meV.", "Each mass is that of one parabolic band with as many electrons and the same conductivity or Seebeck coefficient.", "While one sign of carrier conducts, the coefficient depends on how the relaxation time changes with energy, and not on its length. The second set of values has scattering in proportion to the density of states, which in doped crystals missed measurements by more, nearly always falling short, and sometimes had the wrong sign.", "The highest power factor is sought among the dopings of 10¹⁷ to 10²¹ per cm³ that give the coefficient the carriers' own sign, and leave the Fermi level within 0.5 eV of the gap.", "Doping only moves the Fermi level in the static crystal's bands, which is crude at 10²¹ per cm³. Phonon drag and polarons are left out, and whether the crystal can be so doped or so heated isn't calculated.", "The remaining notes are on the crystal's structure and ground state.", "The gap in r²SCAN is typically 20 to 30% too narrow, by our tests."], "caution": "Some of these results are doubtful; see the notes after them.", "structure": {"cell": {"a": 4.006, "c": 13.346}, "sites": [["Ba", "4e", 0, 0, 0.3554], ["Ti", "2a", 0, 0, 0], ["O", "4c", 0, 0.5, 0], ["O", "4e", 0, 0, 0.1478]], "relaxed_in": "r²SCAN", "starting_structure": "a calculated one from the Alexandria database"}, "values": {"net_doping_per_cm3": [1e+18, 1e+19, 1e+20, 1e+21], "seebeck_coefficient_microvolt_per_K": {"300 K": [-546, -348, -152, -22], "600 K": [-606, -408, -210, -44], "900 K": [-642, -443, -245, -66]}, "seebeck_coefficient_with_scattering_by_density_of_states_microvolt_per_K": {"300 K": [-539, -341, -147, -16], "600 K": [-599, -400, -203, -34], "900 K": [-632, -433, -235, -51]}, "seebeck_coefficient_by_axis_microvolt_per_K": {"a": {"300 K": [-546, -348, -152, -22], "600 K": [-606, -408, -210, -44], "900 K": [-642, -443, -245, -66]}, "c": {"300 K": [-451, -252, -54, -81], "600 K": [-509, -310, -113, -318], "900 K": [-730, -659, -552, -712]}}, "conductivity_over_relaxation_time_1e18_per_ohm_m_s": {"300 K": [0.038, 0.38, 3.8, 31], "600 K": [0.037, 0.37, 3.6, 31], "900 K": [0.035, 0.35, 3.5, 30]}, "conductivity_over_relaxation_time_by_axis_1e18_per_ohm_m_s": {"a": {"300 K": [0.057, 0.57, 5.6, 47], "600 K": [0.055, 0.55, 5.4, 46], "900 K": [0.053, 0.53, 5.2, 45]}, "c": {"300 K": [8.9e-06, 8.3e-05, 0.00045, 0.00063], "600 K": [3.9e-06, 3.8e-05, 0.00027, 0.0012], "900 K": [3e-06, 3.4e-05, 0.00031, 0.011]}}, "fermi_level_above_the_conduction_band_bottom_eV": {"300 K": [-0.11, -0.05, 0.03, 0.3], "600 K": [-0.26, -0.14, -0.01, 0.3], "900 K": [-0.43, -0.25, -0.05, 0.29]}, "conductivity_mass_in_electron_masses": {"300 K": [0.74, 0.74, 0.75, 0.9], "600 K": [0.77, 0.77, 0.78, 0.91], "900 K": [0.8, 0.8, 0.81, 0.93]}, "seebeck_mass_in_electron_masses": {"300 K": [1.5, 1.5, 1.3, 0.72], "600 K": [1.2, 1.2, 1.1, 0.74], "900 K": [1.1, 1.0, 1.0, 0.75]}, "highest_power_factor_over_relaxation_time_1e10_W_per_m_K2_s": {"300 K": 8.7, "600 K": 17, "900 K": 24}, "doping_at_that_power_factor_per_cm3": {"300 K": 8e+19, "600 K": 2e+20, "900 K": 2e+20}, "seebeck_coefficient_at_that_power_factor_microvolt_per_K": {"300 K": -168, "600 K": -172, "900 K": -171}, "gap_of_these_bands_eV": 2.2}, "ground_state": {"method": "r²SCAN", "program": "dft", "energy_above_hull_meV_per_atom": 15, "magnetic_order": "none"}, "notes_on_the_results": {"notes": ["The bands have a gap of 2.20 eV, against a gap of 2.20 eV without spin–orbit coupling.", "Within 0.3 eV of their bottom, the conduction bands have minima at Γ (one valley).", "The values without an axis are for grains of all orientations side by side. It can conduct under 5% as well along c as it does at best, so the coefficient there is of little use.", "The remaining notes are on the crystal's structure and ground state.", "The crystal lies 15 meV per atom above another structure of this formula, a measured one (COD 2107242) in space group P2_1/c."]}, "run_times": {"this_property": ["r²SCAN+SOC single point with band energies, 3 runs (7 atoms, 100 k-points): from 6 s (bands at 48 k-points) to 16 s (bands at 145 k-points) on 16 vCPUs (Intel Xeon), summing to 30 s.", "BoltzTraP2, band interpolation and Boltzmann transport (7 atoms, 9 bands, 221 irreducible k-points): 8 s on 4 vCPUs (AMD EPYC).", "BoltzTraP2, band interpolation and search for valleys (7 atoms, 9 bands, 221 irreducible k-points): 4 s on 4 vCPUs (AMD EPYC).", "Together these used 8.8 vCPU-minutes."]}}